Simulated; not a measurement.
{"material": "amorphous Hf₀.₉Si₀.₁O₂ on Si₃Ge", "family": "amorphous insulators on silicon, germanium and other cubic channels", "design": {"channel": "Si3Ge", "host": "Hf", "guest": "Si", "share": 0.1, "nitrogen": 0}, "what": "one cell of amorphous Hf₀.₉Si₀.₁O₂", "formula": "Hf30O66Si3", "method": "Quenched from the melt with the learned potential PET-MAD, which also gave the vibrations, and relaxed with its cell in r²SCAN (our DFT code). The gap with vibrations is from one snapshot, so its difference from the gap at rest is noisy. A gap is at Γ. It passes over one filled level for every 20 anions, and up to as many empty ones that are spread over fewer than ten atoms. The optical permittivity is from r²SCAN in VASP.", "check_against_measurements": {"summary": "This method failed its check, against internal photoemission from one group on 12 channels and photoemission from seven groups on silicon. Between channels, a change in the insulator's conduction edge over the channel's valence edge was 0.68 eV off (root mean square), where 0.5 was allowed and predicting no change gives 0.70. A change of insulator was 0.69 eV off for electrons, against 0.64, and 0.87 for holes, against 0.92. Without silica, both were about twice as far off as predicting no change. Against internal photoemission, the conduction edges of insulators other than silica lay 0.5 eV too low on silicon, on average, and 0.5 eV too high on germanium. Barriers for holes were 0.7 eV too high on average, and Al₂O₃'s and HfO₂'s on silicon 0.9 to 2.3 eV too high. Nine of the alloy channels weren't compared, SiGe among them. The channel's gap, which the barrier for electrons subtracts, is unchecked, as are the density, the permittivity and the bonds.", "properties": {}}, "caveats": ["By our own rule, a cell is partly crystallised if its cations' strongest Bragg peak is over half a perfect crystal's. Glassy ones have 0.15 to 0.4 of it, and some lie between.", "The hybrid's gaps of these glasses can miss those of real films by about 2 eV either way. Silica's is 9.9 eV against a measured 8.9 (Afanas'ev and Stesmans, 2000)."], "quench_ps": 13.8, "partly_crystallised": false, "density_g_cm3": 8.348, "optical_permittivity_zz": 3.948, "gap_ev": {"r2scan": 4.609, "hse06": 5.704, "dielectric_dependent_pbe0": 6.496, "dielectric_dependent_pbe0_with_vibrations": 6.187}, "cations": {"Hf": {"anions_around": 6.267, "median_bond_angstrom": 2.102}, "Si": {"anions_around": 4.0, "median_bond_angstrom": 1.627}}, "largest_force_left_ev_angstrom": 0.03, "structure_from_learned_potential": {"lattice_angstrom": [[10.911, 0.0, 0.0], [0.0, 10.911, 0.0], [0.0, 0.0, 10.911]], "sites_fractional": [["O", 0.0044, 0.3709, 0.5989], ["Hf", 0.0369, 0.9282, 0.9665], ["O", 0.7978, 0.6134, 0.0636], ["O", 0.0497, 0.4332, 0.3706], ["Hf", 0.7557, 0.6799, 0.531], ["Si", 0.9271, 0.6488, 0.1295], ["O", 0.0655, 0.0856, 0.8486], ["Hf", 0.2224, 0.6878, 0.8307], ["O", 0.892, 0.8128, 0.4932], ["O", 0.9061, 0.7052, 0.2634], ["Hf", 0.0664, 0.2602, 0.4651], ["O", 0.1131, 0.7185, 0.5116], ["O", 0.2091, 0.548, 0.9572], ["O", 0.1362, 0.0395, 0.0817], ["O", 0.9831, 0.3692, 0.8333], ["Hf", 0.757, 0.1716, 0.5655], ["Hf", 0.1961, 0.0759, 0.7157], ["Hf", 0.0172, 0.8154, 0.3561], ["O", 0.8404, 0.2047, 0.7296], ["Hf", 0.2882, 0.1614, 0.0134], ["O", 0.1174, 0.2795, 0.0214], ["O", 0.3335, 0.067, 0.8636], ["O", 0.3353, 0.3419, 0.9464], ["Hf", 0.0853, 0.3757, 0.1931], ["O", 0.1563, 0.1344, 0.5527], ["O", 0.1805, 0.9344, 0.3901], ["O", 0.4607, 0.2278, 0.7229], ["O", 0.681, 0.3741, 0.821], ["O", 0.6226, 0.8065, 0.4508], ["O", 0.7203, 0.3554, 0.5745], ["O", 0.9966, 0.2141, 0.2594], ["O", 0.4847, 0.2677, 0.309], ["Hf", 0.7333, 0.4629, 0.9743], ["O", 0.9668, 0.7578, 0.03], ["O", 0.6357, 0.6576, 0.8914], ["O", 0.7179, 0.8603, 0.9724], ["O", 0.0557, 0.6647, 0.7601], ["O", 0.4888, 0.4963, 0.3057], ["O", 0.9146, 0.1538, 0.4808], ["Si", 0.2731, 0.6735, 0.3019], ["Hf", 0.5431, 0.79, 0.0052], ["Hf", 0.9243, 0.2056, 0.8981], ["Hf", 0.4888, 0.0252, 0.7508], ["O", 0.5946, 0.7231, 0.1653], ["O", 0.6105, 0.0305, 0.5945], ["O", 0.1488, 0.7312, 0.2545], ["Hf", 0.5032, 0.1109, 0.2171], ["O", 0.0057, 0.522, 0.1275], ["Hf", 0.3531, 0.3685, 0.6601], ["Hf", 0.1033, 0.524, 0.5343], ["O", 0.3351, 0.7243, 0.6809], ["O", 0.2058, 0.24, 0.3212], ["O", 0.2099, 0.4994, 0.7068], ["O", 0.4625, 0.3861, 0.5124], ["O", 0.6062, 0.618, 0.6164], ["O", 0.8767, 0.0539, 0.0], ["O", 0.6869, 0.5689, 0.3904], ["Hf", 0.9797, 0.793, 0.6608], ["Hf", 0.5241, 0.2988, 0.8836], ["O", 0.7931, 0.7525, 0.701], ["O", 0.4788, 0.195, 0.0422], ["O", 0.2204, 0.2624, 0.7521], ["Hf", 0.6156, 0.3927, 0.4108], ["O", 0.529, 0.9596, 0.0752], ["O", 0.723, 0.2456, 0.3768], ["O", 0.9325, 0.8746, 0.8229], ["O", 0.2675, 0.4206, 0.18], ["Hf", 0.8503, 0.4207, 0.6992], ["Si", 0.6165, 0.9565, 0.4572], ["O", 0.5112, 0.0006, 0.3658], ["O", 0.3656, 0.6499, 0.187], ["O", 0.5489, 0.4451, 0.0198], ["O", 0.3239, 0.087, 0.1851], ["O", 0.5153, 0.8565, 0.8118], ["Hf", 0.506, 0.6554, 0.7554], ["O", 0.7498, 0.0118, 0.424], ["Hf", 0.8396, 0.1167, 0.2977], ["O", 0.8377, 0.5462, 0.8375], ["Hf", 0.5375, 0.6738, 0.3212], ["O", 0.8186, 0.307, 0.0174], ["O", 0.9028, 0.5704, 0.5769], ["O", 0.3674, 0.7563, 0.3927], ["O", 0.3517, 0.9841, 0.6286], ["O", 0.2532, 0.5554, 0.3922], ["Hf", 0.3737, 0.5142, 0.0496], ["Hf", 0.3377, 0.3816, 0.3569], ["Hf", 0.8195, 0.7274, 0.8857], ["Hf", 0.6906, 0.036, 0.0076], ["O", 0.1846, 0.8439, 0.906], ["Hf", 0.2664, 0.8451, 0.5395], ["O", 0.4496, 0.4768, 0.7759], ["O", 0.1262, 0.9083, 0.6524], ["O", 0.6178, 0.1175, 0.8609], ["O", 0.4025, 0.673, 0.9387], ["O", 0.9723, 0.9768, 0.2736], ["Hf", 0.1586, 0.3944, 0.8646], ["O", 0.6964, 0.1017, 0.1804], ["Hf", 0.1499, 0.0669, 0.2624], ["O", 0.2289, 0.3695, 0.515]]}, "structure_after_r2scan": {"lattice_angstrom": [[10.934, 0.191, 0.037], [0.191, 10.868, 0.011], [0.037, 0.011, 10.876]], "sites_fractional": [["O", 0.0063, 0.3679, 0.6023], ["Hf", 0.034, 0.9304, 0.9703], ["O", 0.8057, 0.6118, 0.0615], ["O", 0.0488, 0.4332, 0.3739], ["Hf", 0.7595, 0.683, 0.5297], ["Si", 0.93, 0.6514, 0.1305], ["O", 0.0583, 0.0907, 0.8525], ["Hf", 0.2189, 0.6857, 0.8281], ["O", 0.8907, 0.8185, 0.4947], ["O", 0.9062, 0.7097, 0.2646], ["Hf", 0.0668, 0.2571, 0.468], ["O", 0.1112, 0.7206, 0.5169], ["O", 0.2062, 0.5485, 0.9562], ["O", 0.1417, 0.0377, 0.078], ["O", 0.9781, 0.3575, 0.8357], ["Hf", 0.7587, 0.1689, 0.5559], ["Hf", 0.1947, 0.0747, 0.7238], ["Hf", 0.0153, 0.8203, 0.3561], ["O", 0.839, 0.196, 0.7182], ["Hf", 0.292, 0.1629, 0.0128], ["O", 0.1309, 0.2833, 0.0288], ["O", 0.3364, 0.0641, 0.8632], ["O", 0.3382, 0.3435, 0.9422], ["Hf", 0.0911, 0.3756, 0.1963], ["O", 0.159, 0.1347, 0.56], ["O", 0.1754, 0.9374, 0.3912], ["O", 0.4615, 0.225, 0.7251], ["O", 0.6888, 0.3659, 0.824], ["O", 0.6254, 0.8089, 0.4478], ["O", 0.7199, 0.3544, 0.5737], ["O", 0.0004, 0.2143, 0.2546], ["O", 0.4886, 0.2688, 0.3107], ["Hf", 0.7297, 0.4678, 0.9743], ["O", 0.9681, 0.76, 0.0312], ["O", 0.637, 0.6517, 0.892], ["O", 0.7155, 0.8524, 0.9727], ["O", 0.0447, 0.6717, 0.7704], ["O", 0.4868, 0.5002, 0.3151], ["O", 0.9179, 0.149, 0.4717], ["Si", 0.2736, 0.6732, 0.3017], ["Hf", 0.54, 0.7855, 0.0042], ["Hf", 0.9038, 0.2009, 0.8915], ["Hf", 0.4904, 0.0232, 0.7476], ["O", 0.5944, 0.7144, 0.1625], ["O", 0.6131, 0.0298, 0.5913], ["O", 0.1489, 0.7354, 0.2555], ["Hf", 0.5024, 0.1123, 0.2185], ["O", 0.0152, 0.5264, 0.1302], ["Hf", 0.3517, 0.3682, 0.6641], ["Hf", 0.1004, 0.5241, 0.5327], ["O", 0.3347, 0.7222, 0.6798], ["O", 0.2061, 0.2411, 0.3239], ["O", 0.2042, 0.5019, 0.7106], ["O", 0.4624, 0.3832, 0.5168], ["O", 0.615, 0.6177, 0.6189], ["O", 0.8709, 0.0539, 0.0066], ["O", 0.6885, 0.5702, 0.3909], ["Hf", 0.9783, 0.8028, 0.663], ["Hf", 0.5281, 0.297, 0.8832], ["O", 0.7947, 0.7562, 0.7006], ["O", 0.4819, 0.1928, 0.0403], ["O", 0.2194, 0.2617, 0.7572], ["Hf", 0.6164, 0.397, 0.4141], ["O", 0.5261, 0.955, 0.0781], ["O", 0.7302, 0.2544, 0.3688], ["O", 0.9269, 0.8836, 0.8256], ["O", 0.2726, 0.4204, 0.1829], ["Hf", 0.849, 0.4185, 0.6961], ["Si", 0.6186, 0.9593, 0.4532], ["O", 0.5076, 0.0022, 0.367], ["O", 0.3645, 0.6491, 0.1848], ["O", 0.5472, 0.4439, 0.0184], ["O", 0.3243, 0.0915, 0.185], ["O", 0.5159, 0.8533, 0.8104], ["Hf", 0.5072, 0.6538, 0.7551], ["O", 0.7478, 0.0173, 0.4137], ["Hf", 0.8415, 0.1213, 0.2855], ["O", 0.8363, 0.5432, 0.8326], ["Hf", 0.5387, 0.6746, 0.3215], ["O", 0.8186, 0.312, 0.0242], ["O", 0.9043, 0.5684, 0.5745], ["O", 0.3653, 0.7545, 0.3929], ["O", 0.3527, 0.9807, 0.6298], ["O", 0.2502, 0.556, 0.3928], ["Hf", 0.3699, 0.5132, 0.0467], ["Hf", 0.339, 0.3803, 0.3613], ["Hf", 0.8258, 0.7256, 0.8832], ["Hf", 0.6854, 0.0273, 0.0095], ["O", 0.181, 0.8467, 0.8995], ["Hf", 0.2643, 0.8467, 0.5405], ["O", 0.4522, 0.4763, 0.7732], ["O", 0.125, 0.9124, 0.6544], ["O", 0.6223, 0.1117, 0.8595], ["O", 0.3997, 0.673, 0.9364], ["O", 0.9731, 0.9773, 0.2632], ["Hf", 0.151, 0.3926, 0.8683], ["O", 0.6915, 0.0998, 0.1797], ["Hf", 0.1502, 0.0684, 0.2581], ["O", 0.2297, 0.3681, 0.5185]]}, "run_times": ["r²SCAN and HSE06 on the channel's crystal in our DFT code (8 atoms): 120 s on 16 vCPUs (Intel Xeon).", "melt, quench and vibrations of the glass with PET-MAD, 6 runs (99 atoms): 1,576 to 2,757 s each on 4 vCPUs (AMD EPYC).", "r²SCAN relaxation of the glass in our DFT code, 6 runs (99 atoms): 158 to 299 s each on 16 vCPUs (AMD EPYC, Intel Xeon).", "levels of the glass in our DFT code, once with HSE06 and twice with dielectric-dependent PBE0, 6 runs (99 atoms): 419 to 753 s each on 16 vCPUs (AMD EPYC, Intel Xeon).", "melt and quench of the insulator on the channel with PET-MAD, 10 runs (218 atoms): 478 to 1,137 s each on 16 vCPUs (AMD EPYC, Intel Xeon).", "r²SCAN relaxation of the stack in our DFT code, 10 runs (218 atoms): 146 to 485 s each on 16 vCPUs (AMD EPYC, Intel Xeon)."]}